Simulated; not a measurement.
{"formula": "LiZn2GaSe4", "space_group": "I-42m", "property": "spin–orbit splittings at the band edges", "method": {"name": "r²SCAN with spin–orbit coupling", "program": "dft", "known_error": "In our tests on 11 semiconductors with no atom heavier than tellurium, r²SCAN's split-off energies were typically 5% under the measured ones (in Carrier and Wei, arXiv:cond-mat/0403409), while its gaps are usually too narrow, and its spin splittings have had only one test against measurement (Sakano et al., arXiv:1205.3005)."}, "notes": ["The bands, and so the gap, were made self-consistent with spin–orbit coupling, with no atom moved.", "The remaining notes are on the crystal's structure and ground state.", "The gap in r²SCAN is typically 20 to 30% too narrow, by our tests."], "structure": {"cell": {"a": 5.735, "c": 11.144}, "sites": [["Li", "2a", 0, 0, 0], ["Zn", "4d", 0, 0.5, 0.25], ["Ga", "2b", 0, 0, 0.5], ["Se", "8i", 0.243, 0.243, 0.3749]], "relaxed_in": "r²SCAN", "starting_structure": "a calculated one, made by putting other elements into a structure from the Materials Project or the Crystallography Open Database and relaxing it with the learned potential PET-OMat"}, "values": {"r²SCAN_gap_without_the_coupling_eV": 2.23, "r²SCAN_gap_with_the_coupling_eV": 2.13, "valence_top_at": "Γ", "conduction_bottom_at": "Γ", "valence_split_off_energy_eV": 0.38, "valence_spin_splitting_meV": 0, "valence_spin_splitting_coefficient_α_eV_Å": 0.09, "conduction_spin_splitting_meV": 0, "conduction_spin_splitting_coefficient_α_eV_Å": "under 0.05"}, "ground_state": {"method": "r²SCAN", "program": "dft", "energy_above_hull_meV_per_atom": 2, "magnetic_order": "none"}, "notes_on_the_results": {"notes": ["Without the coupling, the valence edge at Γ has three levels within 77 meV. With it, the second pair of levels there lies 54 meV lower than the first, and the third 416 meV lower. That fits one threefold level which the crystal field has split, with a split-off energy of 384 meV, though the levels' orbitals weren't examined.", "Without the coupling, the conduction edge isn't a threefold level that lies clear of the other bands, so it gets no split-off energy.", "Spins at the valence edge: the band's two branches lie within 1 meV of each other. Near Γ they part by 2αk, with a linear coefficient α of 0.09 eV Å across [0 0 1] and next to nothing along it. The spins turn the opposite way to k as k goes round the point, in Dresselhaus's pattern. Their component along any one axis makes up at most 50% of their squared length, with each direction of k weighted by its splitting squared. Rashba's pattern makes up 0% of the spins' squared length, with the same weights.", "Spins at the conduction edge: the band's two branches lie within 1 meV of each other. Near Γ they have no splitting that is linear in k, or one with a coefficient under 0.05 eV Å."]}, "run_times": {"this_property": ["r²SCAN+SOC single point with band energies (8 atoms, 75 k-points, with a search for the band edges over many further k-points): 11 s on 16 vCPUs (AMD EPYC)."]}}